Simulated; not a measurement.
{"formula": "Li8InO6", "space_group": "R-3", "property": "band gap", "method": {"name": "HSE06, without phonons or spin–orbit coupling", "program": "dft", "known_error": "In our tests HSE06 and r²SCAN disagreed on which magnets are half-metals, as on Co₂MnSi and Co₂FeSi, and we have no test of one spin's gap against measurement."}, "notes": ["HSE06 exaggerates a metal's splitting of the spins, and can make a half-metal of one that really has no such gap, or no moments.", "The calculation keeps the crystal's symmetry, so it could miss a gap that needs orbitals or charges to order, or atoms to pair."], "caution": "The crystal's structure or ground state is in some doubt; see the notes after the results.", "structure": {"cell": {"a": 5.475, "c": 15.5}, "sites": [["Li", "6c", 0, 0, 0.3454], ["Li", "18f", 0.0169, 0.3655, 0.8795], ["In", "3a", 0, 0, 0], ["O", "18f", 0.0086, 0.3548, 0.7502]], "relaxed_in": "r²SCAN", "starting_structure": "a calculated one from the Open Quantum Materials Database"}, "values": {"band_gap_eV": 0.0, "gap_of_one_spin_eV": 6.29, "sizes_of_the_largest_moments_within_atomic_spheres_μB": {"O": 0.15}}, "ground_state": {"method": "r²SCAN", "program": "dft", "energy_above_hull_meV_per_atom": 59, "band_gap_eV": 0.0, "magnetic_order": "ferromagnetic", "kind_of_order_is_decided_in_this_method": false}, "notes_on_the_results": {"notes": ["It is a half-metal in HSE06: the majority spin has a gap of 6.29 eV, with the Fermi level about 0.7 eV above the gap's lower edge.", "In r²SCAN it is a half-metal too.", "The remaining notes are on the crystal's structure and ground state.", "DFT often gives a metal weak moments that the real one lacks, so this one's may not be real.", "The ground state's Fermi level lies about 0.2 eV below a gap of about 4.9 eV, with 1 hole between them for every 15 atoms. The crystal's carriers and moments are those of holes in its anions' p bands. A functional without exact exchange spreads such holes too far, and so can a hybrid on the same symmetric structure. A real crystal would probably trap them, on single anions or in bonds between two, and not be a magnetic metal."]}, "run_times": {"this_property": ["HSE06 single point with band energies (15 atoms, 100 k-points, bands at 9 k-points, spin-polarised): 70 s on 16 vCPUs (Intel Xeon)."]}}